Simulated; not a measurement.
{"material": "VRh₃ on 3C-SiC(001)", "family": "contacts to silicon carbide", "design": {"semiconductor": "3C-SiC", "face": "(001)", "contact": "VRh3"}, "name": "VRh₃ on 3C-SiC(001)", "semiconductor": "3C-SiC", "semiconductor_face": "(001)", "contact": "VRh3", "contact_structure": "relaxed from COD 1523066", "contact_space_group": "Pm-3m", "spin": "none, so any magnetic order is left out", "terminating_element": null, "segregated_element": null, "method": "Periodic cells of alternating semiconductor and contact, each with two interfaces and its own orientation of the contact, which takes the strain. The learned potential PET-MAD chose each cell's endings and arrangement. Our DFT code then relaxed all but the semiconductor's middle in r²SCAN (PAW, 480 eV). A barrier joins r²SCAN's Fermi level to the bulk's HSE06 band edges through the electrostatic potential in that middle, with spin–orbit coupling in the valence edge. It and the interface energy are means of the cell's two interfaces. The interface energy is against the bulk semiconductor and the strained contact, whose strain energy is the learned potential's, at the chemical potentials given, which are in the middle of any range that is left free, and against the pure element for any added atoms. That with no reservoir has each cell at the potentials that favour it least, of those that the two crystals allow. A relaxation has settled once its forces are under 0.12 eV/Å and the next step promises under 0.03 eV, or once they are under 0.35 eV/Å and two steps have gained under 0.03 eV.", "check_against_measurements": {"summary": "This method failed its comparison with measurements on such contacts. Against 8 published barriers of cleanly laid or reacted contacts on bare 6H-SiC, it was 0.39 eV off (root mean square), and 0.18 eV too high on average. Seven more, on oxygen-covered 3C-SiC, were 0.71 eV too low. Over all 15, the difference between two contacts was 0.51 eV off, which is worse than the 0.41 eV of predicting none, and had the right sign in only 12 of 23 pairs that differ by 0.2 eV or more. Most compounds, and interface energies, are unchecked. The calculated gaps are 0.11 to 0.14 eV under the measured ones in Hara's thesis (Kyoto University). So these values are this method's, and aren't known to be a real contact's.", "properties": {}}, "notes": ["with one cell, the barrier is that of the arrangement found, and another search could give a different one", "every interface is clean and at 0 K; the search lets the outer 3 to 4 Å of each crystal mix, which for a reactive metal can take up most or all of the contact, as that may be only 11 Å thick", "the search is short and can miss the lowest arrangement, and the barriers have no image lowering or band bending", "the k-mesh is shifted to leave out the zone's centre, so states at a band's very edge aren't sampled; a negative barrier means that the Fermi level lies in the band, and its size is rough", "VASP supplied the band edges' small steps from the k-mesh to the true extrema, and the spin–orbit shift"], "electron_barrier_eV": 0.76, "hole_barrier_eV": 1.47, "hse06_band_gap_eV": 2.22, "interface_energy_J_per_m2": 1.22, "interface_energy_with_no_reservoir_J_per_m2": 1.82, "values_are": "means over the cells", "cells_without_a_result": 0, "barrier_standard_error_eV": 0.27, "barrier_standard_error_is": "from the 0.27 eV by which such a contact's cells usually scatter", "chemical_potentials_against_the_elements_eV": {"Si": -0.36, "C": -0.36, "V": -0.83, "Rh": -0.28}, "cells": [{"contact_face": "(100)", "contact_strains_percent": [3.2, 3.2], "area_angstrom2": 75.8, "formula": "C72Rh69Si81V20", "electron_barrier_eV": 0.76, "hole_barrier_eV": 1.47, "interface_energy_J_per_m2": 1.22, "rough_electron_barriers_at_the_semiconductors_upper_and_lower_faces_from_the_field_in_its_middle_eV": [0.67, 0.85], "k_mesh": [4, 4, 1], "largest_force_eV_per_angstrom": 0.085, "relaxation_settled": true, "thickest_mixed_layer_angstrom": 0.3, "contact_atoms": 89, "contact_atoms_over_3.6_angstrom_from_the_semiconductors": 61, "structure_from_the_learned_potential": {"lattice_angstrom": [[6.157, 6.157, 0.0], [-6.157, 6.157, 0.0], [-2.332, -0.266, 38.077]], "species": ["Rh", "Rh", "Rh", "Rh", "V", "V", "V", "V", "Rh", "V", "Rh", "Si", "Rh", "Rh", "Rh", "Rh", "Rh", "Rh", "Rh", "Rh", "Si", "Si", "Si", "Si", "Si", "Si", "Si", "Si", "C", "C", "C", "C", "C", "C", "C", "C", "Si", "Si", "Si", "Si", "Si", "Si", "Si", "Si", "C", "C", "C", "C", "C", "C", "C", "C", "Si", "Si", "Si", "Si", "Si", "Si", "Si", "Si", "C", "C", "C", "C", "C", "C", "C", "C", "Si", "Si", "Si", "Si", "Si", "Si", "Si", "Si", "C", "C", "C", "C", "C", "C", "C", "C", "Si", "Si", "Si", "Si", "Si", "Si", "Si", "Si", "C", "C", "C", "C", "C", "C", "C", "C", "Si", "Si", "Si", "Si", "Si", "Si", "Si", "Si", "C", "C", "C", "C", "C", "C", "C", "C", "Si", "Si", "Si", "Si", "Si", "Si", "Si", "Si", "C", "C", "C", "C", "C", "C", "C", "C", "Si", "Si", "Si", "Si", "Si", "Si", "Si", "Si", "C", "C", "C", "C", "C", "C", "C", "C", "Si", "Si", "Si", "Si", "Si", "Si", "Si", "Si", "C", "C", "C", "C", "C", "C", "C", "C", "Si", "Si", "Si", "Si", "Si", "Si", "Si", "Si", "Rh", "Rh", "Rh", "Rh", "Rh", "Rh", "Rh", "Rh", "Rh", "Rh", "V", "V", "V", "V", "V", "Rh", "Rh", "Rh", "Rh", "Rh", "Rh", "Rh", "Rh", "Rh", "Rh", "Rh", "Rh", "Rh", "Rh", "Rh", "V", "V", "V", "V", "V", "Rh", "Rh", "Rh", "Rh", "Rh", "Rh", "Rh", "Rh", "Rh", "Rh", "Rh", "Rh", "Rh", "Rh", "Rh", "V", "V", "V", "V", "V", "Rh", "Rh", "Rh", "Rh", "Rh", "Rh", "Rh", "Rh", "Rh", "Rh", "Rh", "Rh", "Rh", "Rh", "Rh"], "cartesian_positions_angstrom": [[1.636, 4.509, -14.111], [-2.048, 5.627, -14.099], [0.377, 0.735, -14.111], [-0.846, 9.575, -14.096], [-0.815, 3.43, -14.113], [4.068, 5.64, -14.105], [1.64, 10.703, -14.06], [-3.37, 8.275, -14.053], [3.094, 8.237, -14.005], [0.492, 6.902, -14.039], [-1.435, 7.601, -12.558], [-1.249, 1.404, -12.488], [1.003, 8.733, -12.397], [-3.868, 6.446, -12.371], [2.25, 6.372, -12.359], [0.99, 2.63, -12.346], [3.441, 3.991, -12.218], [-0.201, 5.053, -12.21], [-0.129, 11.259, -12.176], [-2.835, 3.976, -12.145], [1.561, 4.606, -10.542], [-4.6, 4.617, -10.484], [-1.537, 4.655, -10.326], [1.824, 7.728, -10.335], [-1.476, 10.747, -10.324], [-4.31, 7.69, -10.326], [-1.847, 7.701, -10.313], [4.269, 7.7, -10.278], [1.529, 6.139, -9.303], [1.555, 3.111, -9.292], [-4.62, 6.14, -9.273], [1.546, 9.275, -9.263], [-1.532, 3.101, -9.249], [4.593, 6.141, -9.248], [-1.56, 6.166, -9.229], [-1.519, 9.234, -9.226], [0.022, 3.081, -8.198], [-6.155, 6.159, -8.195], [0.009, 6.161, -8.197], [3.05, 6.139, -8.172], [0.021, 9.23, -8.173], [3.076, 3.1, -8.165], [-3.082, 3.106, -8.159], [-3.099, 6.15, -8.152], [0.005, 1.542, -7.098], [0.004, 4.619, -7.095], [3.072, 7.7, -7.091], [0.0, 10.778, -7.086], [0.01, 7.691, -7.085], [-3.087, 7.707, -7.081], [3.071, 4.623, -7.064], [-3.081, 4.625, -7.056], [-1.538, 1.541, -6.003], [-1.537, 7.698, -5.997], [1.535, 1.542, -5.991], [-1.532, 4.62, -5.991], [1.541, 7.696, -5.99], [-1.538, 10.779, -5.992], [1.533, 4.619, -5.987], [1.533, 10.778, -5.984], [-1.538, 3.078, -4.903], [-1.537, 6.16, -4.901], [-4.62, 6.161, -4.897], [1.536, 3.079, -4.897], [1.538, 6.159, -4.897], [1.537, 9.236, -4.897], [-1.538, 9.236, -4.902], [4.619, 6.161, -4.902], [0.0, 0.0, -3.81], [0.0, 3.079, -3.81], [-3.079, 3.079, -3.81], [-3.079, 6.157, -3.81], [3.079, 3.079, -3.81], [3.079, 6.157, -3.81], [0.0, 6.157, -3.81], [0.0, 9.236, -3.81], [0.0, 1.539, -2.721], [0.0, 4.618, -2.721], [-3.079, 4.618, -2.721], [-3.079, 7.696, -2.721], [3.079, 4.618, -2.721], [3.079, 7.696, -2.721], [0.0, 7.696, -2.721], [0.0, 10.775, -2.721], [1.539, 10.775, -1.633], [1.539, 1.539, -1.633], [4.618, 7.696, -1.633], [-1.539, 4.618, -1.633], [-1.539, 7.696, -1.633], [4.618, 4.618, -1.633], [1.539, 4.618, -1.633], [1.539, 7.696, -1.633], [-4.618, 6.157, -0.544], [1.539, 3.079, -0.544], [-1.539, 3.079, -0.544], [-1.539, 6.157, -0.544], [-1.539, 9.236, -0.544], [4.618, 6.157, -0.544], [1.539, 6.157, -0.544], [1.539, 9.236, -0.544], [-3.079, 3.079, 0.544], [-3.079, 6.157, 0.544], [0.0, 0.0, 0.544], [0.0, 3.079, 0.544], [0.0, 6.157, 0.544], [0.0, 9.236, 0.544], [3.079, 3.079, 0.544], [3.079, 6.157, 0.544], [-3.079, 4.618, 1.633], [-3.079, 7.696, 1.633], [0.0, 1.539, 1.633], [0.0, 4.618, 1.633], [0.0, 7.696, 1.633], [0.0, 10.775, 1.633], [3.079, 4.618, 1.633], [3.079, 7.696, 1.633], [4.618, 7.696, 2.721], [-1.539, 4.618, 2.721], [-4.618, 4.618, 2.721], [1.539, 1.539, 2.721], [1.539, 4.618, 2.721], [1.539, 7.696, 2.721], [-1.539, 7.696, 2.721], [4.618, 4.618, 2.721], [-1.539, 3.079, 3.81], [-1.539, 6.157, 3.81], [-4.618, 6.157, 3.81], [1.539, 3.079, 3.81], [1.539, 6.157, 3.81], [1.539, 9.236, 3.81], [-1.539, 9.236, 3.81], [4.618, 6.157, 3.81], [0.0, -0.003, 4.906], [0.001, 3.078, 4.901], [-3.078, 3.082, 4.896], [-3.078, 6.154, 4.9], [3.079, 3.081, 4.898], [3.079, 6.149, 4.9], [0.0, 6.155, 4.909], [-0.001, 9.232, 4.901], [3.081, 7.696, 5.968], [-3.078, 7.699, 5.976], [0.006, 1.544, 5.993], [-3.08, 4.616, 5.995], [-0.007, 10.765, 5.997], [3.079, 4.612, 6.0], [0.0, 7.7, 6.0], [-0.001, 4.61, 6.003], [-1.55, 1.556, 7.063], [1.56, 7.691, 7.07], [-4.6, 7.695, 7.077], [-1.558, 7.719, 7.08], [1.532, 10.753, 7.088], [-1.541, 4.614, 7.099], [-1.539, 10.768, 7.106], [1.54, 4.592, 7.1], [4.614, 6.177, 8.147], [-4.625, 6.136, 8.145], [1.549, 6.138, 8.152], [-1.556, 6.174, 8.158], [-1.561, 3.081, 8.176], [1.575, 9.221, 8.175], [1.573, 3.062, 8.197], [-1.561, 9.244, 8.204], [0.002, 6.47, 9.205], [-0.005, 0.305, 9.228], [-0.005, 2.791, 9.231], [0.022, 8.941, 9.235], [-3.103, 6.106, 9.238], [3.092, 6.162, 9.239], [3.083, 9.214, 9.398], [-3.081, 9.216, 9.452], [-2.53, 4.75, 11.074], [2.402, 7.455, 11.073], [3.536, 4.84, 11.115], [-3.649, 7.354, 11.123], [1.094, 9.858, 11.224], [1.116, 3.603, 11.249], [-1.247, 2.326, 11.256], [-1.258, 8.556, 11.273], [-0.06, 6.067, 11.444], [-0.063, 12.249, 11.48], [1.881, 5.459, 12.944], [3.016, 9.164, 12.941], [-0.714, 10.308, 12.952], [-1.991, 6.72, 12.963], [0.604, 1.874, 12.964], [-4.224, 5.494, 12.999], [4.099, 6.694, 13.008], [-3.142, 9.177, 13.014], [-0.777, 4.17, 13.021], [0.646, 8.002, 13.014], [1.178, 9.802, 14.858], [-0.062, 6.093, 14.778], [-1.308, 2.382, 14.878], [3.622, 4.858, 14.871], [-3.749, 7.328, 14.875], [-0.064, 12.248, 14.754], [-1.295, 8.555, 14.85], [-2.519, 4.86, 14.901], [2.392, 7.323, 14.903], [1.168, 3.631, 14.843], [-0.659, 10.428, 16.634], [-1.867, 6.697, 16.636], [3.014, 9.177, 16.656], [1.758, 5.462, 16.647], [0.539, 1.756, 16.634], [-4.416, 5.489, 16.662], [0.531, 7.938, 16.664], [-0.652, 4.26, 16.667], [4.284, 6.681, 16.669], [-3.147, 9.18, 16.672], [1.166, 9.789, 18.5], [-0.065, 6.093, 18.496], [-1.289, 2.408, 18.483], [3.632, 4.853, 18.514], [-3.757, 7.322, 18.483], [-0.061, 12.251, 18.513], [-1.298, 8.552, 18.493], [-2.532, 4.868, 18.483], [2.401, 7.322, 18.477], [1.178, 3.625, 18.514], [-0.682, 10.379, 20.332], [-1.932, 6.748, 20.334], [3.028, 9.14, 20.313], [1.784, 5.508, 20.321], [0.579, 1.752, 20.331], [-4.365, 5.508, 20.327], [0.537, 7.931, 20.32], [-0.688, 4.256, 20.316], [4.248, 6.735, 20.306], [-3.126, 9.117, 20.339], [1.169, 9.773, 22.109], [-0.048, 6.105, 22.157], [-1.301, 2.398, 22.141], [3.634, 4.863, 22.082], [-3.762, 7.324, 22.231], [-0.063, 12.241, 22.127], [-1.277, 8.55, 22.207], [-2.528, 4.856, 22.119], [2.41, 7.322, 22.121], [1.164, 3.643, 22.109]]}, "structure_relaxed_in_r2scan": {"lattice_angstrom": [[6.157, 6.157, 0.0], [-6.157, 6.157, 0.0], [-2.325, -0.183, 38.08]], "species": ["Rh", "Rh", "Rh", "Rh", "V", "V", "V", "V", "Rh", "V", "Rh", "Si", "Rh", "Rh", "Rh", "Rh", "Rh", "Rh", "Rh", "Rh", "Si", "Si", "Si", "Si", "Si", "Si", "Si", "Si", "C", "C", "C", "C", "C", "C", "C", "C", "Si", "Si", "Si", "Si", "Si", "Si", "Si", "Si", "C", "C", "C", "C", "C", "C", "C", "C", "Si", "Si", "Si", "Si", "Si", "Si", "Si", "Si", "C", "C", "C", "C", "C", "C", "C", "C", "Si", "Si", "Si", "Si", "Si", "Si", "Si", "Si", "C", "C", "C", "C", "C", "C", "C", "C", "Si", "Si", "Si", "Si", "Si", "Si", "Si", "Si", "C", "C", "C", "C", "C", "C", "C", "C", "Si", "Si", "Si", "Si", "Si", "Si", "Si", "Si", "C", "C", "C", "C", "C", "C", "C", "C", "Si", "Si", "Si", "Si", "Si", "Si", "Si", "Si", "C", "C", "C", "C", "C", "C", "C", "C", "Si", "Si", "Si", "Si", "Si", "Si", "Si", "Si", "C", "C", "C", "C", "C", "C", "C", "C", "Si", "Si", "Si", "Si", "Si", "Si", "Si", "Si", "C", "C", "C", "C", "C", "C", "C", "C", "Si", "Si", "Si", "Si", "Si", "Si", "Si", "Si", "Rh", "Rh", "Rh", "Rh", "Rh", "Rh", "Rh", "Rh", "Rh", "Rh", "V", "V", "V", "V", "V", "Rh", "Rh", "Rh", "Rh", "Rh", "Rh", "Rh", "Rh", "Rh", "Rh", "Rh", "Rh", "Rh", "Rh", "Rh", "V", "V", "V", "V", "V", "Rh", "Rh", "Rh", "Rh", "Rh", "Rh", "Rh", "Rh", "Rh", "Rh", "Rh", "Rh", "Rh", "Rh", "Rh", "V", "V", "V", "V", "V", "Rh", "Rh", "Rh", "Rh", "Rh", "Rh", "Rh", "Rh", "Rh", "Rh", "Rh", "Rh", "Rh", "Rh", "Rh"], "cartesian_positions_angstrom": [[1.673, 4.53, -14.095], [-2.037, 5.599, -14.076], [0.411, 0.738, -14.099], [-0.818, 9.584, -14.069], [-0.796, 3.429, -14.105], [4.093, 5.632, -14.111], [1.67, 10.734, -14.042], [-3.348, 8.248, -14.03], [3.067, 8.242, -14.018], [0.552, 6.933, -14.014], [-1.399, 7.582, -12.553], [-1.26, 1.406, -12.499], [1.029, 8.738, -12.383], [-3.853, 6.44, -12.339], [2.305, 6.366, -12.324], [1.019, 2.64, -12.357], [3.462, 3.966, -12.239], [-0.166, 5.069, -12.219], [-0.139, 11.281, -12.178], [-2.795, 3.959, -12.159], [1.564, 4.596, -10.525], [-4.604, 4.61, -10.472], [-1.511, 4.662, -10.337], [1.803, 7.728, -10.308], [-1.491, 10.737, -10.326], [-4.354, 7.682, -10.323], [-1.769, 7.698, -10.309], [4.272, 7.69, -10.262], [1.524, 6.132, -9.288], [1.563, 3.1, -9.279], [-4.621, 6.136, -9.259], [1.55, 9.284, -9.243], [-1.531, 3.104, -9.256], [4.597, 6.129, -9.245], [-1.561, 6.162, -9.222], [-1.52, 9.226, -9.217], [0.022, 3.073, -8.191], [-6.157, 6.152, -8.183], [0.004, 6.152, -8.184], [3.052, 6.134, -8.166], [0.022, 9.23, -8.161], [3.083, 3.096, -8.153], [-3.077, 3.109, -8.153], [-3.097, 6.147, -8.141], [0.004, 1.537, -7.094], [0.002, 4.611, -7.088], [3.073, 7.696, -7.091], [-0.0, 10.776, -7.076], [0.01, 7.687, -7.082], [-3.082, 7.702, -7.076], [3.074, 4.618, -7.059], [-3.08, 4.623, -7.05], [-1.539, 1.539, -6.003], [-1.535, 7.695, -5.992], [1.537, 1.541, -5.99], [-1.532, 4.616, -5.987], [1.54, 7.694, -5.99], [-1.536, 10.778, -5.985], [1.532, 4.616, -5.986], [1.533, 10.776, -5.979], [-1.538, 3.074, -4.901], [-1.536, 6.157, -4.898], [-4.62, 6.161, -4.896], [1.536, 3.078, -4.896], [1.54, 6.156, -4.897], [1.538, 9.233, -4.896], [-1.538, 9.235, -4.899], [4.619, 6.162, -4.9], [0.0, 0.0, -3.81], [0.0, 3.079, -3.81], [-3.079, 3.079, -3.81], [-3.079, 6.157, -3.81], [3.079, 3.079, -3.81], [3.079, 6.157, -3.81], [0.0, 6.157, -3.81], [0.0, 9.236, -3.81], [0.0, 1.539, -2.721], [0.0, 4.618, -2.721], [-3.079, 4.618, -2.721], [-3.079, 7.696, -2.721], [3.079, 4.618, -2.721], [3.079, 7.696, -2.721], [0.0, 7.696, -2.721], [0.0, 10.775, -2.721], [1.539, 10.775, -1.633], [1.539, 1.539, -1.633], [4.618, 7.696, -1.633], [-1.539, 4.618, -1.633], [-1.539, 7.696, -1.633], [4.618, 4.618, -1.633], [1.539, 4.618, -1.633], [1.539, 7.696, -1.633], [-4.618, 6.157, -0.544], [1.539, 3.079, -0.544], [-1.539, 3.079, -0.544], [-1.539, 6.157, -0.544], [-1.539, 9.236, -0.544], [4.618, 6.157, -0.544], [1.539, 6.157, -0.544], [1.539, 9.236, -0.544], [-3.079, 3.079, 0.544], [-3.079, 6.157, 0.544], [0.0, 0.0, 0.544], [0.0, 3.079, 0.544], [0.0, 6.157, 0.544], [0.0, 9.236, 0.544], [3.079, 3.079, 0.544], [3.079, 6.157, 0.544], [-3.079, 4.618, 1.633], [-3.079, 7.696, 1.633], [0.0, 1.539, 1.633], [0.0, 4.618, 1.633], [0.0, 7.696, 1.633], [0.0, 10.775, 1.633], [3.079, 4.618, 1.633], [3.079, 7.696, 1.633], [4.618, 7.696, 2.721], [-1.539, 4.618, 2.721], [-4.618, 4.618, 2.721], [1.539, 1.539, 2.721], [1.539, 4.618, 2.721], [1.539, 7.696, 2.721], [-1.539, 7.696, 2.721], [4.618, 4.618, 2.721], [-1.539, 3.079, 3.81], [-1.539, 6.157, 3.81], [-4.618, 6.157, 3.81], [1.539, 3.079, 3.81], [1.539, 6.157, 3.81], [1.539, 9.236, 3.81], [-1.539, 9.236, 3.81], [4.618, 6.157, 3.81], [-0.0, 0.002, 4.904], [0.001, 3.079, 4.898], [-3.077, 3.074, 4.893], [-3.079, 6.161, 4.9], [3.078, 3.075, 4.899], [3.079, 6.156, 4.899], [0.0, 6.157, 4.906], [-0.001, 9.235, 4.901], [3.084, 7.695, 5.987], [-3.077, 7.7, 5.998], [0.008, 1.548, 5.993], [-3.082, 4.615, 5.976], [-0.009, 10.77, 5.993], [3.075, 4.612, 5.988], [0.0, 7.7, 5.999], [-0.004, 4.612, 5.997], [-1.532, 1.562, 7.076], [1.55, 7.696, 7.078], [-4.614, 7.694, 7.094], [-1.54, 7.726, 7.094], [1.543, 10.748, 7.062], [-1.556, 4.62, 7.068], [-1.554, 10.775, 7.082], [1.543, 4.584, 7.081], [4.627, 6.173, 8.142], [-4.621, 6.128, 8.139], [1.555, 6.135, 8.143], [-1.548, 6.174, 8.152], [-1.57, 3.103, 8.167], [1.561, 9.219, 8.168], [1.542, 3.06, 8.208], [-1.563, 9.257, 8.211], [0.01, 6.067, 9.201], [0.006, -0.124, 9.244], [-0.039, 3.127, 9.286], [0.026, 9.348, 9.268], [-3.104, 6.151, 9.258], [3.105, 6.175, 9.257], [3.08, 9.249, 9.411], [-3.093, 9.252, 9.464], [-2.497, 4.848, 11.106], [2.413, 7.503, 11.069], [3.583, 4.922, 11.164], [-3.627, 7.434, 11.15], [1.13, 9.95, 11.268], [1.174, 3.722, 11.277], [-1.192, 2.418, 11.26], [-1.222, 8.648, 11.259], [-0.033, 6.178, 11.423], [-0.022, 12.353, 11.486], [1.891, 5.562, 12.969], [3.042, 9.248, 12.947], [-0.686, 10.403, 12.965], [-1.95, 6.813, 12.961], [0.607, 1.95, 12.967], [-4.175, 5.578, 13.003], [4.11, 6.804, 12.994], [-3.107, 9.254, 13.012], [-0.746, 4.273, 13.014], [0.665, 8.075, 13.01], [1.206, 9.892, 14.862], [-0.033, 6.18, 14.834], [-1.273, 2.468, 14.872], [3.65, 4.953, 14.868], [-3.716, 7.41, 14.876], [-0.037, 12.338, 14.777], [-1.264, 8.643, 14.858], [-2.484, 4.946, 14.912], [2.412, 7.415, 14.906], [1.202, 3.735, 14.85], [-0.63, 10.513, 16.636], [-1.855, 6.784, 16.647], [3.039, 9.265, 16.664], [1.793, 5.561, 16.657], [0.568, 1.86, 16.632], [-4.382, 5.578, 16.675], [0.562, 8.029, 16.681], [-0.626, 4.334, 16.677], [4.305, 6.777, 16.679], [-3.115, 9.268, 16.68], [1.197, 9.88, 18.507], [-0.04, 6.181, 18.506], [-1.261, 2.492, 18.496], [3.65, 4.942, 18.526], [-3.725, 7.413, 18.498], [-0.033, 12.342, 18.514], [-1.273, 8.642, 18.507], [-2.503, 4.96, 18.494], [2.43, 7.407, 18.497], [1.201, 3.707, 18.52], [-0.657, 10.474, 20.339], [-1.907, 6.829, 20.351], [3.054, 9.24, 20.335], [1.82, 5.584, 20.33], [0.599, 1.853, 20.356], [-4.34, 5.596, 20.333], [0.559, 8.022, 20.326], [-0.658, 4.34, 20.322], [4.287, 6.819, 20.32], [-3.105, 9.217, 20.345], [1.186, 9.858, 22.12], [-0.017, 6.192, 22.172], [-1.279, 2.491, 22.164], [3.668, 4.951, 22.116], [-3.726, 7.412, 22.239], [-0.035, 12.318, 22.147], [-1.258, 8.637, 22.193], [-2.505, 4.936, 22.139], [2.434, 7.411, 22.128], [1.192, 3.73, 22.123]]}}], "notes_on_the_results": {"notes": ["the search could add or remove atoms at the chemical potentials given, as if from a reservoir, and the interface energy includes what that gained; had the two crystals been their only source, with pure elements left over, the same cells would give 1.82 J/m², or less if those elements reacted in turn"]}, "run_times": ["structure search with the learned potential PET-MAD, 2 runs (194 to 242 atoms): 696 to 1,632 s each on 16 vCPUs (AMD EPYC, Intel Xeon).", "r²SCAN relaxation in our DFT code (242 atoms): 1,284 s on 16 vCPUs (Intel Xeon).", "r²SCAN single point in our DFT code (242 atoms): 1,369 s on 60 vCPUs (Intel Xeon)."]}